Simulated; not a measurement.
{"material": "amorphous SiO₂/largely crystalline HfO₂ with an oxide layer of 50% B and 50% Mo", "family": "dipole layers between amorphous silica and largely crystalline hafnia", "design": {"dopant": "Mo", "codopant": "B", "share": 50}, "added_cations_1e14_per_cm2": {"B": 3.63, "Mo": 3.63}, "method": "Learned potentials made this structure. NEP89 quenched the two films, and PET-MAD relaxed them, and then, with every mass set to 25 u, melted the middle of the stack at 5000 K, held it at 3200 K for 4.5 ps, cooled it to 1400 K in 9 ps and then to 100 K, and relaxed it. r²SCAN at 500 eV (PAW, Γ point, dipole correction) then relaxed it for up to 12 steps, towards 0.12 eV/Å. Atoms tagged 0 stayed where the potentials put them, and those tagged 2 moved as one body. The undoped stacks' and crystalline oxides' values were calculated beforehand in the DFT code, with the same PAW files. A threshold shift is the vacuum step of a blank, which is the same stack with a layer of HfO₂, less this stack's.", "check_against_measurements": "This method missed its check: for six elements, differences between mean shifts were 0.32 V off, where 0.25 was allowed and predicting no change gives 0.44. That supports a large change's direction, and not its size. The other quantities are unchecked. No measured shift was compared for B. No measured shift was compared for Mo.", "limits": "There is no silicon channel, gate metal or fixed charge, and the layer was put at the interface by hand. The potentials have no explicit long-range electrostatics. PET-MAD's energies favour large dipoles more than r²SCAN's do, so it probably exaggerates differences between layers. The slab's free faces can set its gap. The melt's height is fixed by an assumed volume for each oxide, which the added thickness mostly repeats.", "note": "This is one small glass. Its step scatters from glass to glass by 0.6 to 1.2 V, depending on the layer, so only the mean of many is a prediction. A state's shares are as the DFT code divides it among the atoms, and another division would give other shares.", "zero_of_the_shifts": "The blank only adds HfO₂ to HfO₂, which should shift nothing, yet its vacuum step lies 0.26 ± 0.05 V from that of the stack with no layer, for an unknown cause. So the zero of these shifts is unsure by about that much, and those from the blank were mostly more negative than the measured ones. This layer's mean shift is negative from the blank and positive from the stack with no layer, so the calculation doesn't show which way it moves a threshold.", "threshold_shift_of_all_cells_V": {"mean": -0.224, "standard_error": 0.072, "cells": 122, "mean_from_the_stack_with_no_layer": 0.048}, "r2SCAN": {"vacuum_step_hafnia_less_silica_eV": -0.58, "slab_gap_eV": 1.651, "highest_filled_state_shares": {"O": 0.96, "Si": 0.0, "Hf": 0.04, "B": 0.0, "Mo": 0.0}, "lowest_empty_state_shares": {"O": 0.39, "Si": 0.01, "Hf": 0.02, "B": 0.01, "Mo": 0.57}, "threshold_shift_V": -0.711, "largest_force_left_eV_per_angstrom": 0.116, "dopants": {"B": {"effective_coordination_number": 2.7, "oxygen_bond_angstrom": 1.347, "share_of_its_oxygens_on_Si": 0.1, "share_of_its_oxygens_on_Hf": 0.7}, "Mo": {"effective_coordination_number": 4.04, "oxygen_bond_angstrom": 1.79, "share_of_its_oxygens_on_Si": 0.18, "share_of_its_oxygens_on_Hf": 0.65}}, "Si_O_Si_bridges": 45, "oxygens_on_one_Si": 6, "O_O_bonds": 0}, "structure_from_the_learned_potentials": {"cell_angstrom": [10.5, 10.5, 30.0], "elements": "O Si O Si O O O Si Si Si Si O O O O O O O Si O O O O O O O O Si Si O O O Si Si Si Si O O O O O Si O Si Si O O Si O O O Si Si Si O O Si O O O O O O O O O O Si Si O O Si O O O Hf Hf O O O O Hf Hf O O Hf O O O Hf Hf O Hf O O O O O O Hf Hf Hf O Hf Hf O O O O O O O O O Hf Hf Hf O O O O Hf Hf O O O Hf O O Hf O Hf Hf O Hf O O O O Hf O O O O O B O O O Mo O O Mo B O O O O O O Mo B Mo O B O O O O O", "tags": "00011100100010000111001100100010110000110000111000011111110011111011111012211122112222122111112111222211121111111112222122222211112121212212222211111111111111111111111111", "positions_angstrom": [[5.39, 8.342, 5.928], [2.246, 3.444, 6.012], [2.34, 6.485, 7.996], [1.021, 7.182, 11.825], [8.848, 5.458, 10.538], [5.441, 10.291, 12.334], [1.194, 2.421, 5.294], [0.856, 8.887, 6.511], [7.505, 5.779, 9.709], [4.861, 2.137, 6.627], [2.404, 6.354, 6.367], [0.125, 1.775, 7.62], [0.262, 10.161, 10.248], [1.341, 10.381, 6.073], [5.27, 7.155, 8.244], [6.27, 3.005, 6.639], [5.158, 4.375, 8.487], [4.447, 2.196, 12.624], [0.412, 1.217, 10.762], [6.306, 5.591, 10.814], [3.773, 2.955, 5.72], [7.704, 4.504, 8.522], [7.46, 8.514, 12.554], [6.542, 8.883, 15.488], [3.962, 6.274, 5.998], [1.108, 8.76, 8.108], [1.954, 7.772, 10.56], [6.443, 4.4, 7.491], [5.823, 9.786, 6.542], [7.312, 9.922, 5.953], [9.215, 10.459, 12.787], [1.628, 7.661, 5.772], [5.881, 5.825, 12.382], [5.678, 1.378, 11.93], [0.986, 2.712, 8.6], [5.941, 8.342, 9.099], [6.418, 5.698, 6.499], [5.719, 9.681, 8.171], [3.667, 3.582, 10.484], [10.107, 8.027, 11.998], [4.353, 1.982, 8.178], [0.433, 1.247, 6.116], [5.031, 0.62, 6.068], [8.786, 10.09, 6.506], [8.87, 9.082, 11.984], [5.42, 8.646, 10.544], [5.293, 7.339, 12.696], [1.553, 7.498, 9.01], [9.752, 8.802, 6.243], [9.444, 0.815, 5.654], [1.853, 4.984, 5.677], [3.76, 3.586, 12.118], [10.364, 5.325, 10.014], [5.898, 8.733, 12.092], [0.661, 1.67, 12.281], [2.27, 3.702, 12.795], [8.309, 1.107, 13.527], [5.686, 2.006, 10.383], [0.121, 3.906, 9.247], [8.699, 10.322, 8.121], [8.314, 9.559, 10.515], [7.38, 7.374, 9.257], [7.154, 5.433, 13.318], [0.148, 6.623, 9.1], [1.577, 1.874, 9.846], [2.088, 3.343, 7.611], [0.737, 5.622, 11.376], [9.24, 0.008, 9.613], [4.742, 2.999, 9.4], [4.624, 4.833, 12.64], [7.138, 1.694, 12.561], [5.295, 6.881, 6.642], [4.768, 2.25, 15.995], [7.724, 0.515, 24.701], [7.396, 9.265, 22.888], [4.295, 5.574, 20.697], [7.064, 4.218, 18.983], [0.749, 7.574, 20.96], [10.165, 0.52, 24.65], [4.867, 9.271, 22.692], [3.006, 5.594, 19.028], [1.819, 7.289, 19.13], [1.033, 4.015, 23.177], [2.473, 4.014, 24.703], [4.914, 7.519, 24.65], [8.87, 5.765, 24.277], [5.622, 4.156, 17.17], [7.724, 4.015, 24.706], [2.146, 2.265, 22.889], [2.041, 0.719, 19.346], [8.262, 4.512, 14.622], [6.095, 0.508, 21.076], [6.725, 7.437, 19.157], [0.38, 5.53, 18.629], [2.474, 0.514, 24.703], [6.388, 2.144, 19.101], [5.602, 7.332, 17.165], [0.56, 0.255, 20.592], [7.396, 2.266, 22.89], [3.618, 5.764, 24.278], [3.619, 9.263, 24.277], [6.283, 4.016, 23.178], [5.491, 5.727, 19.057], [6.992, 0.176, 19.352], [10.061, 9.041, 20.464], [2.146, 9.265, 22.888], [6.142, 4.059, 20.884], [6.725, 3.362, 15.193], [8.02, 6.006, 18.908], [2.562, 9.306, 19.236], [3.571, 3.774, 20.884], [10.453, 8.269, 18.531], [10.35, 4.554, 14.001], [3.333, 7.419, 20.677], [4.857, 2.329, 20.613], [1.033, 0.515, 23.178], [8.87, 2.265, 24.278], [10.165, 4.02, 24.647], [10.119, 2.272, 22.693], [8.099, 9.101, 20.031], [7.724, 7.515, 24.702], [1.034, 7.515, 23.175], [8.869, 9.265, 24.277], [2.474, 7.513, 24.701], [10.118, 9.274, 22.691], [10.117, 5.774, 22.692], [4.285, 9.182, 20.654], [0.905, 2.544, 18.83], [0.951, 4.208, 21.029], [4.079, 5.842, 17.318], [2.146, 5.764, 22.888], [9.452, 7.5, 16.768], [6.283, 7.515, 23.177], [5.516, 9.404, 19.023], [6.283, 0.514, 23.176], [8.946, 8.9, 15.436], [7.396, 5.764, 22.891], [10.165, 7.52, 24.648], [8.911, 3.676, 19.882], [3.619, 2.264, 24.279], [4.868, 2.271, 22.694], [4.914, 4.019, 24.65], [4.915, 0.516, 24.649], [4.867, 5.774, 22.693], [1.838, 7.185, 13.222], [5.769, 3.295, 16.102], [9.178, 2.434, 13.957], [8.582, 5.894, 15.953], [7.61, 8.394, 17.519], [0.72, 3.056, 13.594], [3.633, 6.09, 15.27], [7.66, 0.33, 14.796], [2.347, 7.361, 15.072], [7.768, 9.528, 15.221], [8.418, 3.224, 17.358], [0.64, 7.251, 15.72], [3.496, 0.671, 20.726], [2.736, 4.041, 16.854], [8.606, 0.812, 18.08], [5.885, 7.582, 20.997], [0.135, 4.017, 19.535], [6.522, 8.186, 16.642], [3.243, 2.38, 17.013], [3.747, 2.193, 18.707], [8.56, 2.016, 17.682], [2.672, 7.298, 17.234], [1.371, 2.438, 15.017], [2.161, 0.983, 17.119], [2.997, 8.903, 15.055], [9.387, 1.562, 10.172]]}, "structure_after_r2SCAN": {"cell_angstrom": [10.5, 10.5, 30.0], "elements": "O Si O Si O O O Si Si Si Si O O O O O O O Si O O O O O O O O Si Si O O O Si Si Si Si O O O O O Si O Si Si O O Si O O O Si Si Si O O Si O O O O O O O O O O Si Si O O Si O O O Hf Hf O O O O Hf Hf O O Hf O O O Hf Hf O Hf O O O O O O Hf Hf Hf O Hf Hf O O O O O O O O O Hf Hf Hf O O O O Hf Hf O O O Hf O O Hf O Hf Hf O Hf O O O O Hf O O O O O B O O O Mo O O Mo B O O O O O O Mo B Mo O B O O O O O", "tags": "00011100100010000111001100100010110000110000111000011111110011111011111012211122112222122111112111222211121111111112222122222211112121212212222211111111111111111111111111", "positions_angstrom": [[5.39, 8.342, 5.928], [2.246, 3.444, 6.012], [2.34, 6.485, 7.996], [0.997, 7.189, 11.789], [8.846, 5.459, 10.526], [5.444, 10.287, 12.31], [1.194, 2.421, 5.294], [0.856, 8.887, 6.511], [7.502, 5.782, 9.704], [4.861, 2.137, 6.627], [2.404, 6.354, 6.367], [0.125, 1.775, 7.62], [0.246, 10.154, 10.232], [1.341, 10.381, 6.073], [5.27, 7.155, 8.244], [6.27, 3.005, 6.639], [5.158, 4.375, 8.487], [4.435, 2.181, 12.592], [0.398, 1.207, 10.736], [6.297, 5.592, 10.796], [3.773, 2.955, 5.72], [7.704, 4.504, 8.522], [7.436, 8.487, 12.53], [6.352, 8.852, 15.345], [3.962, 6.274, 5.998], [1.108, 8.76, 8.108], [1.951, 7.78, 10.547], [6.443, 4.4, 7.491], [5.823, 9.786, 6.542], [7.312, 9.922, 5.953], [9.196, 10.433, 12.782], [1.628, 7.661, 5.772], [5.864, 5.807, 12.364], [5.674, 1.373, 11.901], [0.986, 2.712, 8.6], [5.941, 8.342, 9.099], [6.418, 5.698, 6.499], [5.719, 9.681, 8.171], [3.646, 3.577, 10.464], [10.075, 8.012, 11.953], [4.353, 1.982, 8.178], [0.433, 1.247, 6.116], [5.031, 0.62, 6.068], [8.786, 10.09, 6.506], [8.844, 9.064, 11.974], [5.4, 8.625, 10.537], [5.279, 7.318, 12.686], [1.553, 7.498, 9.01], [9.752, 8.802, 6.243], [9.444, 0.815, 5.654], [1.853, 4.984, 5.677], [3.748, 3.571, 12.097], [10.359, 5.326, 10.0], [5.874, 8.718, 12.087], [0.626, 1.664, 12.256], [2.25, 3.678, 12.777], [8.263, 1.075, 13.493], [5.683, 2.015, 10.361], [0.121, 3.906, 9.247], [8.699, 10.322, 8.121], [8.285, 9.567, 10.51], [7.381, 7.378, 9.252], [7.135, 5.38, 13.282], [0.143, 6.626, 9.088], [1.574, 1.868, 9.84], [2.088, 3.343, 7.611], [0.735, 5.62, 11.356], [9.221, 0.008, 9.616], [4.737, 3.003, 9.394], [4.603, 4.82, 12.615], [7.156, 1.692, 12.474], [5.295, 6.881, 6.642], [4.564, 2.129, 15.796], [7.41, 0.316, 24.471], [7.082, 9.066, 22.658], [4.039, 5.394, 20.471], [6.802, 4.049, 18.789], [0.465, 7.388, 20.739], [9.851, 0.321, 24.42], [4.553, 9.072, 22.462], [2.761, 5.429, 18.815], [1.569, 7.1, 18.964], [0.72, 3.816, 22.947], [2.159, 3.814, 24.473], [4.6, 7.32, 24.42], [8.556, 5.566, 24.047], [5.459, 4.031, 16.953], [7.41, 3.816, 24.476], [1.833, 2.066, 22.659], [1.79, 0.523, 19.075], [8.17, 4.368, 14.585], [5.798, 0.3, 20.834], [6.501, 7.26, 18.951], [0.143, 5.357, 18.425], [2.16, 0.315, 24.473], [6.134, 1.976, 18.883], [5.427, 7.182, 16.931], [0.313, 0.075, 20.344], [7.082, 2.067, 22.66], [3.304, 5.565, 24.048], [3.305, 9.064, 24.047], [5.97, 3.817, 22.948], [5.24, 5.579, 18.832], [6.724, -0.003, 19.116], [9.793, 8.882, 20.268], [1.832, 9.066, 22.658], [5.855, 3.887, 20.656], [6.53, 3.255, 14.971], [7.773, 5.813, 18.82], [2.32, 9.112, 19.017], [3.3, 3.594, 20.64], [10.227, 8.131, 18.33], [10.321, 4.478, 13.98], [3.063, 7.242, 20.488], [4.574, 2.145, 20.378], [0.719, 0.316, 22.948], [8.556, 2.066, 24.048], [9.851, 3.821, 24.417], [9.805, 2.073, 22.463], [7.843, 8.952, 19.825], [7.411, 7.316, 24.472], [0.72, 7.316, 22.945], [8.555, 9.066, 24.047], [2.16, 7.314, 24.471], [9.804, 9.075, 22.461], [9.804, 5.575, 22.462], [4.023, 9.012, 20.417], [0.668, 2.367, 18.563], [0.657, 3.983, 20.8], [3.884, 5.673, 17.12], [1.832, 5.564, 22.658], [9.313, 7.462, 16.561], [5.97, 7.316, 22.947], [5.266, 9.223, 18.778], [5.969, 0.315, 22.946], [8.754, 8.853, 15.249], [7.083, 5.565, 22.661], [9.851, 7.321, 24.418], [8.655, 3.427, 19.597], [3.305, 2.065, 24.049], [4.555, 2.072, 22.464], [4.6, 3.82, 24.42], [4.601, 0.317, 24.419], [4.554, 5.574, 22.463], [1.819, 7.232, 13.159], [5.571, 3.168, 15.882], [9.152, 2.368, 13.966], [8.503, 5.77, 15.865], [7.432, 8.22, 17.326], [0.716, 3.013, 13.576], [3.509, 6.034, 15.1], [7.506, 0.317, 14.708], [2.272, 7.374, 15.016], [7.578, 9.493, 15.089], [8.206, 3.064, 17.049], [0.504, 7.324, 15.525], [3.224, 0.499, 20.47], [2.575, 3.931, 16.659], [8.299, 0.649, 17.786], [5.608, 7.405, 20.768], [-0.122, 3.82, 19.287], [6.338, 8.067, 16.45], [2.989, 2.226, 16.75], [3.516, 2.046, 18.437], [8.294, 1.852, 17.387], [2.481, 7.155, 17.062], [1.408, 2.33, 14.97], [1.973, 0.761, 16.912], [2.957, 8.903, 15.025], [9.377, 1.564, 10.157]]}, "run_times": ["melt and quench of 2 cells with the learned potential PET-MAD, 64 runs (170 atoms): 2,168 to 5,358 s each on 4 vCPUs (AMD EPYC, Intel Xeon).", "r²SCAN relaxation, 128 runs (170 atoms): 112 to 1,341 s each on 16 vCPUs (AMD EPYC, Intel Xeon).", "HSE06 single point, 4 runs (170 atoms): 652 to 922 s each on 16 vCPUs (AMD EPYC, Intel Xeon)."]}